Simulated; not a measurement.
{"formula": "Cs2Rb4ZnFeO5", "space_group": "Cm", "property": "band gap", "method": {"name": "HSE06, without phonons or spin–orbit coupling", "program": "dft", "known_error": "In our tests on 44 magnetic insulators of 3d metals, HSE06 missed the measured gap, mostly an edge of absorption, by 0.7 eV on average, and was usually too wide."}, "notes": ["Whether the gap is direct is judged in the zone of the magnetic cell, which is twice as large as the crystal's primitive cell and folds its bands.", "The remaining notes are on the crystal's structure and ground state.", "r²SCAN+U can choose the wrong magnetic order, or give one to a crystal that really has none."], "structure": {"cell": {"a": 7.142, "b": 11.977, "c": 7.031, "beta": 91.63}, "sites": [["Cs", "2a", 0, 0, 0], ["Cs", "2a", 0.3244, 0, 0.6055], ["Rb", "4b", 0.1532, 0.2643, 0.3022], ["Rb", "4b", 0.1616, 0.281, 0.8051], ["Zn", "2a", 0.4598, 0, 0.1139], ["Fe", "2a", 0.8576, 0, 0.493], ["O", "2a", 0.6631, 0, 0.3016], ["O", "4b", 0.3644, 0.1382, 0.0343], ["O", "4b", 0.4568, 0.3639, 0.5777]], "relaxed_in": "r²SCAN+U (U = 2.5 eV on Fe)", "starting_structure": "a calculated one from the Open Quantum Materials Database"}, "values": {"band_gap_eV": 2.43, "gap_type": "indirect", "least_direct_gap_eV": 2.47, "sizes_of_the_largest_moments_within_atomic_spheres_μB": {"Fe": 3.27, "O": 0.14}}, "ground_state": {"method": "r²SCAN+U", "program": "dft", "energy_above_hull_meV_per_atom": 0, "band_gap_eV": 1.94, "magnetic_order": "antiferromagnetic"}, "run_times": {"this_property": ["HSE06 single point with band energies, 2 runs (26 atoms, 12 k-points, bands at 7 k-points, spin-polarised): 83 s to 1.8 min each on 32 vCPUs.", "PBEsol+U single point, 2 runs (26 atoms, 6 k-points, spin-polarised): 14 to 27 s each on 4 vCPUs.", "PBEsol+U search for the lowest filling of the orbitals (26 atoms, 6 k-points, spin-polarised, light settings): 31 s on 4 vCPUs (Intel Xeon).", "Together these used 1.8 vCPU-hours."]}}